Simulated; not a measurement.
{"material": "Au(001) on WB(112) (α-MoB structure)", "family": "metal films on borides", "design": {"metal": "Au(001)", "substrate": "WB(112)"}, "interface": "Au(001) on WB(112) (α-MoB structure)", "metal_structure": "fcc", "model": "A clean film on a clean face, at 0 K. It is strained to a common cell with at least six of its atoms to a layer, and never to a smaller one or a multiple of that, even where the two lattices match, so it usually meets the face at many different sites. The work of adhesion is the work to part them, or twice the metal's surface energy if that is less. The contact angle follows from it by the Young–Dupré equation.", "method": "r²SCAN+rVV10 with PAW at 450 eV, in the DFT code. The learned potential PET-MAD searched for the face's reconstruction and the film's placing, and DFT relaxed the lowest that it found, with the ceramic's lower half held and the film's outer layers rigid. There is no dipole correction. Each material's crystal and surface energy, and an insulator's band edges, were calculated once beforehand, and aren't among this design's timed runs.", "check_against_measurements": {"summary": "The work of adhesion was compared with published wetting, mostly read at second hand (Samsonov 1973, Passerone 2006 and 2007, and others). Nearly all is of liquid drops, whose works were divided by 0.78, the median ratio of the liquids' measured tensions to the calculated surface energies. On 18 pairs, changes were 1.21 J/m² off, against 1.36 for predicting none. All 18 were calculated to wet fully, though 13 were measured at over 90°, perhaps on oxidised faces. Each value is then twice the metal's surface energy, whatever the substrate. With one disputed pair, Cu on TiB₂, the method is no better than predicting no change. The height is unchecked. Those pairs are all on TiB₂, ZrB₂ and HfB₂, so the other borides are unchecked, as are films of Sb, Bi and compounds.", "properties": {"work of adhesion": {"bar": "missed, with an error in a change of 1.21 J/m² where at most 0.45 was allowed, and 55% of signs right where 80% were needed", "least_change_taken_as_resolved": "1.3 J/m²"}}}, "caution": "Some of these results are doubtful; see the notes after them.", "work_of_adhesion_J_per_m2": 2.7, "work_to_part_J_per_m2": 2.7, "work_to_part_before_sides_relax_J_per_m2": 3.13, "work_to_part_by_PET_MAD_J_per_m2": 2.06, "given_back_as_sides_relax_J_per_m2": {"film": 0.24, "ceramic": 0.19}, "contact_angle_degrees": 20, "metal_surface_energy_J_per_m2": 1.39, "ceramic_surface_energy_mean_of_both_faces_J_per_m2": 2.81, "first_layer_above_highest_ceramic_atom_angstrom": 1.91, "first_layer_to_nearest_ceramic_atom": {"Au–B": {"least_angstrom": 2.13, "mean_angstrom": 2.49, "film_atoms": 9, "film_atoms_near_the_least": 5, "near_means_within_angstrom": 0.35}, "Au–W": {"least_angstrom": 2.69, "mean_angstrom": 2.81, "film_atoms": 9, "film_atoms_near_the_least": 9, "near_means_within_angstrom": 0.35}}, "in_the_top_angstrom_of_a_cell_of_the_bare_face": "4 B and 4 W", "area_angstrom2": 77.0, "film_principal_strains": [0.0157, 0.0024], "angle_as_laid_between_film_shortest_in_plane_bond_and_face_shortest_repeat_degrees": 0.0, "k_mesh": [3, 3, 1], "crystals": ["WB is indexed in I41/amd, with a = 3.124 Å, c = 16.869 Å, as DFT relaxed it. It started from the Crystallography Open Database's entry 9008954, which PET-MAD relaxed first."], "structure_relaxed_by_PET_MAD": {"cell_angstrom": [[0.0, 8.719, 0.0], [-8.835, 0.0, 0.0], [0.0, 0.0, 26.526]], "elements": ["B", "B", "B", "B", "W", "W", "W", "W", "W", "W", "W", "W", "B", "B", "B", "B", "B", "B", "B", "B", "W", "W", "W", "W", "W", "W", "W", "W", "B", "B", "B", "B", "B", "B", "B", "B", "W", "W", "W", "W", "W", "W", "W", "W", "B", "B", "B", "B", "B", "B", "B", "B", "W", "W", "W", "W", "W", "W", "W", "W", "B", "B", "B", "B", "Au", "Au", "Au", "Au", "Au", "Au", "Au", "Au", "Au", "Au", "Au", "Au", "Au", "Au", "Au", "Au", "Au", "Au", "Au", "Au", "Au", "Au", "Au", "Au", "Au", "Au", "Au", "Au", "Au", "Au", "Au", "Au", "Au", "Au", "Au", "Au"], "positions_angstrom": [[-1.116, 6.413, 5.5], [-5.533, 6.413, 5.5], [-4.404, 2.053, 5.5], [-8.822, 2.053, 5.5], [-2.214, 2.634, 5.838], [-6.631, 2.634, 5.838], [-3.307, 6.994, 5.838], [-7.725, 6.994, 5.838], [-1.119, 0.02, 6.148], [-5.537, 0.02, 6.148], [-4.402, 4.379, 6.148], [-8.819, 4.379, 6.148], [-2.165, 5.002, 5.744], [-6.582, 5.002, 5.744], [-3.356, 0.642, 5.743], [-7.773, 0.642, 5.743], [-3.326, 5.796, 7.663], [-7.744, 5.796, 7.663], [-2.195, 1.437, 7.663], [-6.613, 1.437, 7.663], [-4.392, 2.096, 7.854], [-8.81, 2.096, 7.854], [-1.129, 6.456, 7.854], [-5.547, 6.456, 7.854], [-3.313, 8.185, 8.246], [-7.73, 8.185, 8.246], [-2.209, 3.826, 8.246], [-6.626, 3.826, 8.246], [-4.417, 4.491, 8.42], [0.0, 4.491, 8.42], [-1.104, 0.132, 8.42], [-5.522, 0.132, 8.42], [-1.116, 5.235, 9.807], [-5.532, 5.231, 9.791], [-4.4, 0.884, 9.828], [0.01, 0.871, 9.789], [-2.19, 1.562, 9.978], [-6.612, 1.557, 9.975], [-3.331, 5.915, 9.974], [-7.738, 5.915, 9.968], [-1.124, 7.634, 10.368], [-5.533, 7.648, 10.37], [-4.403, 3.277, 10.375], [-8.818, 3.279, 10.369], [-2.212, 3.962, 10.598], [-6.627, 3.949, 10.578], [-3.309, 8.331, 10.611], [-7.733, 8.31, 10.57], [-3.324, 4.687, 12.111], [-7.74, 4.696, 12.1], [-2.211, 0.322, 12.095], [-6.625, 0.349, 12.091], [-4.398, 1.061, 12.122], [-8.831, 1.005, 12.04], [-1.107, 5.403, 12.073], [-5.54, 5.38, 12.043], [-3.346, 7.067, 12.471], [-7.734, 7.073, 12.439], [-2.168, 2.735, 12.476], [-6.638, 2.72, 12.463], [-4.388, 3.373, 12.715], [-8.808, 3.406, 12.67], [-1.163, 7.729, 12.721], [-5.548, 7.787, 12.641], [-5.87, 9.968, 14.709], [-3.037, 10.518, 14.861], [-8.807, 11.035, 14.571], [-5.709, 6.927, 14.594], [-2.859, 7.688, 15.047], [-8.847, 8.196, 14.66], [-5.525, 12.813, 14.622], [-2.537, 13.592, 14.524], [-8.487, 14.033, 14.627], [-7.282, 12.033, 16.794], [-4.32, 11.947, 16.972], [-1.392, 12.082, 16.792], [-7.343, 9.101, 16.878], [-4.408, 9.037, 16.951], [-1.384, 9.21, 16.925], [-7.198, 6.224, 16.895], [-4.295, 6.048, 16.857], [-1.299, 6.21, 16.903], [-5.802, 10.546, 18.976], [-2.857, 10.546, 18.976], [-8.747, 10.546, 18.976], [-5.802, 7.64, 18.976], [-2.857, 7.64, 18.976], [-8.747, 7.64, 18.976], [-5.802, 13.453, 18.976], [-2.857, 13.453, 18.976], [-8.747, 13.453, 18.976], [-7.274, 12.0, 21.026], [-4.329, 12.0, 21.026], [-1.384, 12.0, 21.026], [-7.274, 9.093, 21.026], [-4.329, 9.093, 21.026], [-1.384, 9.093, 21.026], [-7.274, 6.187, 21.026], [-4.329, 6.187, 21.026], [-1.384, 6.187, 21.026]]}, "structure_relaxed_by_DFT": {"cell_angstrom": [[0.0, 8.719, 0.0], [-8.835, 0.0, 0.0], [0.0, 0.0, 26.526]], "elements": ["B", "B", "B", "B", "W", "W", "W", "W", "W", "W", "W", "W", "B", "B", "B", "B", "B", "B", "B", "B", "W", "W", "W", "W", "W", "W", "W", "W", "B", "B", "B", "B", "B", "B", "B", "B", "W", "W", "W", "W", "W", "W", "W", "W", "B", "B", "B", "B", "B", "B", "B", "B", "W", "W", "W", "W", "W", "W", "W", "W", "B", "B", "B", "B", "Au", "Au", "Au", "Au", "Au", "Au", "Au", "Au", "Au", "Au", "Au", "Au", "Au", "Au", "Au", "Au", "Au", "Au", "Au", "Au", "Au", "Au", "Au", "Au", "Au", "Au", "Au", "Au", "Au", "Au", "Au", "Au", "Au", "Au", "Au", "Au"], "positions_angstrom": [[-1.116, 6.413, 5.5], [-5.533, 6.413, 5.5], [-4.404, 2.053, 5.5], [-8.822, 2.053, 5.5], [-2.214, 2.634, 5.838], [-6.631, 2.634, 5.838], [-3.307, 6.994, 5.838], [-7.725, 6.994, 5.838], [-1.119, 0.02, 6.148], [-5.537, 0.02, 6.148], [-4.402, 4.379, 6.148], [-8.819, 4.379, 6.148], [-2.165, 5.002, 5.744], [-6.582, 5.002, 5.744], [-3.356, 0.642, 5.743], [-7.773, 0.642, 5.743], [-3.326, 5.796, 7.663], [-7.744, 5.796, 7.663], [-2.195, 1.437, 7.663], [-6.613, 1.437, 7.663], [-4.392, 2.096, 7.854], [-8.81, 2.096, 7.854], [-1.129, 6.456, 7.854], [-5.547, 6.456, 7.854], [-3.313, 8.185, 8.246], [-7.73, 8.185, 8.246], [-2.209, 3.826, 8.246], [-6.626, 3.826, 8.246], [-4.417, 4.491, 8.42], [0.0, 4.491, 8.42], [-1.104, 0.132, 8.42], [-5.522, 0.132, 8.42], [-1.116, 5.236, 9.806], [-5.532, 5.232, 9.784], [-4.4, 0.888, 9.807], [0.012, 0.875, 9.784], [-2.19, 1.557, 9.961], [-6.607, 1.555, 9.958], [-3.331, 5.907, 9.952], [-7.741, 5.916, 9.949], [-1.125, 7.634, 10.369], [-5.53, 7.642, 10.368], [-4.399, 3.278, 10.373], [-8.814, 3.272, 10.385], [-2.211, 3.948, 10.572], [-6.628, 3.935, 10.541], [-3.302, 8.321, 10.568], [-7.727, 8.295, 10.542], [-3.33, 4.696, 12.179], [-7.741, 4.711, 12.164], [-2.205, 0.335, 12.138], [-6.621, 0.35, 12.124], [-4.401, 1.038, 12.076], [-8.838, 0.985, 12.027], [-1.108, 5.393, 12.053], [-5.534, 5.361, 12.02], [-3.328, 7.084, 12.418], [-7.732, 7.086, 12.427], [-2.173, 2.741, 12.464], [-6.631, 2.732, 12.433], [-4.398, 3.35, 12.73], [-8.813, 3.396, 12.713], [-1.158, 7.717, 12.753], [-5.536, 7.767, 12.648], [-5.903, 9.849, 14.613], [-3.072, 10.501, 14.806], [-8.743, 10.962, 14.576], [-5.737, 6.894, 14.575], [-2.91, 7.68, 15.003], [-8.855, 8.095, 14.681], [-5.533, 12.771, 14.597], [-2.581, 13.573, 14.521], [-8.467, 13.898, 14.576], [-7.274, 12.049, 16.72], [-4.314, 11.938, 16.875], [-1.404, 12.072, 16.681], [-7.353, 9.134, 16.791], [-4.434, 9.035, 16.865], [-1.401, 9.218, 16.824], [-7.251, 6.244, 16.786], [-4.317, 6.02, 16.756], [-1.311, 6.194, 16.781], [-5.821, 10.546, 18.814], [-2.876, 10.546, 18.814], [-8.766, 10.546, 18.814], [-5.821, 7.64, 18.814], [-2.876, 7.64, 18.814], [-8.766, 7.64, 18.814], [-5.821, 13.453, 18.814], [-2.876, 13.453, 18.814], [-8.766, 13.453, 18.814], [-7.293, 12.0, 20.864], [-4.348, 12.0, 20.864], [-1.403, 12.0, 20.864], [-7.293, 9.093, 20.864], [-4.348, 9.093, 20.864], [-1.403, 9.093, 20.864], [-7.293, 6.187, 20.864], [-4.348, 6.187, 20.864], [-1.403, 6.187, 20.864]]}, "notes_on_the_results": {"warnings": ["The first layer's atoms have moved sideways against one another by 0.5 Å in rms, so that layer has turned or rearranged under the rest of the film, and the results are for that structure. In PET-MAD this placing takes 2.06 J/m² to part, against a median of 2.05 for all 16."]}, "run_times": ["search of a film's placings with PET-MAD (100 atoms): 68 s on 16 vCPUs (AMD EPYC).", "r²SCAN+rVV10 relaxation of a slab, 5 runs (36 to 100 atoms): 45 to 484 s each on 16 vCPUs (AMD EPYC, Intel Xeon)."]}